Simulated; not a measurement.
{"stack_from_the_bottom_up": "Al(111) | one sheet of graphene | Al(111)", "subject": "The electrical resistance and the adhesion of a thin crystalline layer between two conductors, as at the floor of a via in a chip's wiring.", "series": ["Conductors on both sides of one sheet of graphene (what changes is the conductor, and with it the match of the lattices)", "Liners between two crystals of Al(111) (what changes is the liner, which is one sheet, a film of about 1 nm, or a few such films)"], "method": {"structure": "Plane-wave PAW r²SCAN+rVV10 in our DFT code, at 0 K, with a smooth cutoff centred on 450 eV and no spin–orbit coupling. The slab has 38 atoms and 21 Å², with vacuum beyond it and a dipole correction. Its crystals share one plane lattice, at which each bulk was relaxed along the normal. Each lead's outer planes keep that bulk's spacing, and the upper ones move as one block. The rest was relaxed with 36 k-points in the plane and 0.2 eV of Gaussian smearing, without spin.", "search": "The learned potentials PET-MAD-XS and PET-MAD proposed forms, in 360 relaxations and short anneals. Those varied each crystal's translation and twin, and the number of each lead's atoms at its face (by whole formula units), which come from or go to its bulk. 2 of 2 independent searches ended within 0.01 J/m² of PET-MAD's lowest. r²SCAN+rVV10 relaxed 6 forms, and the lowest that kept both leads' crystals whole is given. The faces, their terminations and orientation, and the repeat were chosen, and not searched. The interfaces were kept sharp, so mixing and reaction weren't tried.", "resistance": "Landauer transmission at zero bias between two semi-infinite perfect crystals, from plane-wave PAW DFT in our DFT code, in r²SCAN, PBEsol and LAK (the meta-GGA of Lebeda, Aschebrock and Kümmel), all on one structure. The junction's potential comes from a slab of 68 atoms, with about 15 Å or more of each crystal, k-points that span 38 Å or more, a Gaussian smearing of 0.1 eV and no search for lower electronic states. Each crystal's potential comes from a bulk run of its own. The plane waves fade out smoothly around 390 eV in r²SCAN, 390 eV in PBEsol and 570 eV in LAK. The conductance per area, G, is averaged over the electrons' energies at 300 K, with the atoms at rest, and is summed over 4,626 inequivalent k-points in r²SCAN, which the program refined. With G₁ and G₂ the perfect crystals' ballistic conductances, the specific resistance is 1/G − (1/G₁ + 1/G₂)/2, a formula that takes the arriving electrons' directions to be randomised. 1 fΩ m² is 10⁻¹⁵ Ω m².", "adhesion": "The work of adhesion parts two materials. A bare lead is left with a perfect, pure face, for which any atoms come from or go to its bulk, and a film stays on its other side. The stack has the same layers from both ends, so only its upper side was parted. Each half keeps the stack's plane lattice, and was shaken and relaxed by r²SCAN+rVV10, with no search for reconstructions. The energies are single points with 80 k-points and 0.15 eV of smearing, extrapolated to none, each with a search for lower electronic states, which tries other magnetic orders in r²SCAN+rVV10 only. rev-vdW-DF2 and vdW-DF-cx use r²SCAN+rVV10's structures, scaled evenly to their own mean volume of the two leads."}, "checks_and_errors": {"resistance": "This method missed its lab check. On sharp joins of 27 pairs of elemental metals, the main method differed from the resistances measured in cold, mostly sputtered multilayers by a factor of 1.8 on average, with 16 too high, and several off by over threefold. A magnet counted by a quarter of the sum of its two spins' resistances. Without the 4 pairs that mix most in those samples the mean factor was 1.6. Where two pairs' measurements differ by over 75%, it ordered them rightly 83% of the time. Through a layer of h-BN it was many orders of magnitude under the one measurement, whose transferred sheet may not have been in clean contact. We found no usable measurement for a conducting liner, a residue or a compound's join. As a second code, SIESTA with TBtrans repeated 88 of our smaller junctions in PBEsol, on the same structures and by the same formula. Of those, 53 had a liner or residue, and 81 were drawn at random. It gave no result on 2 more. It hadn't finished 2 more. Our DFT code's whole resistance differed from SIESTA's by a median 1.9%, and by at most 17%.", "adhesion": "Works of adhesion missed our lab check, on 12 similar pairs, nearly all with Cu. Clean cells at 0 K differed from the measurements, most of which were made hot, by 99% of their size on average (10 too high).", "our_tests_of_these_stacks": "In 12 stacks, longer leads with refined k-points moved the resistance by under 4%, but by 9% through graphene. In eight, denser k-points moved the work by under 1%. Relaxing 4 Å more of each lead moved the work by up to 3%, and the resistance by up to 4% in six joins and by 5, 9 and 21% through three crystalline films. In 11 such stacks drawn at random, a search of twice the effort from another seed found a form over 0.01 J/m² lower once, by 0.08 J/m². The match matters more: Mo(001) | TiN(001) | Mo(001) had about three times the resistance and twice the adhesion with Mo[100] along TiN[110], atom for atom, as with their cube axes aligned, at 8:9 cells.", "limits": "The film has no vacancies or grain boundaries, and its atoms are at rest, so it lacks a real film's own resistivity, and its resistance needn't rise with its thickness. A real liner is often amorphous, off its formula or oxidised. A small repeat has no widely spaced misfit dislocations, and fixes the crystals' orientation and strain."}, "layers_in_r²SCAN+rVV10": {"lower Al": {"crystal": "fcc", "surface_cells": 3, "principal_strains_in_the_plane_percent": [0.2, 0.2], "strain_along_the_normal_percent": -0.2}, "graphene": {"crystal": "graphene", "surface_cells": 4, "principal_strains_in_the_plane_percent": [-0.2, -0.2], "height_from_its_lowest_atom_to_its_highest_A": 0.0, "mean_and_largest_distance_of_an_atom_from_its_crystal's_site_A": [0.0, 0.0], "least_angle_between_its_closest_rows_(zigzag_in_the_sheet)_and_those_of_the_crystal_below_deg": 30}, "upper Al": {"crystal": "fcc", "surface_cells": 3, "principal_strains_in_the_plane_percent": [0.2, 0.2], "strain_along_the_normal_percent": -0.2, "least_angle_between_its_closest_rows_(zigzag_in_the_sheet)_and_those_of_the_crystal_below_deg": 30, "orientation": "the lower lead's, turned by 180° about the normal"}, "atoms_added_to_the_lower_and_the_upper_lead's_perfect_face": [0, 0]}, "resistance": {"by_method": {"r²SCAN": {"specific_resistance_fOhm_m2": 53.0, "conductance_per_fOhm_m2": 0.0186, "perfect_crystal's_ballistic_conductance_per_fOhm_m2": 1.39, "percent_of_channels_reflected": 98.7, "program's_estimate_of_the_k_sum's_error_in_the_conductance_percent": 0.7}, "PBEsol": {"specific_resistance_fOhm_m2": 43.4, "conductance_per_fOhm_m2": 0.02269, "perfect_crystal's_ballistic_conductance_per_fOhm_m2": 1.46, "percent_of_channels_reflected": 98.4, "program's_estimate_of_the_k_sum's_error_in_the_conductance_percent": 1.0}, "LAK": {"specific_resistance_fOhm_m2": 58.7, "conductance_per_fOhm_m2": 0.01682, "perfect_crystal's_ballistic_conductance_per_fOhm_m2": 1.36, "percent_of_channels_reflected": 98.8, "program's_estimate_of_the_k_sum's_error_in_the_conductance_percent": 0.8}}, "range_across_methods_as_percent_of_their_mean": 29.6, "what_it_adds_to_a_via_of_10_by_10_nm_in_r²SCAN_ohm": 530}, "adhesion": {"graphene | upper Al": {"work_of_adhesion_J_m2": {"r²SCAN+rVV10": 0.35, "rev-vdW-DF2": 0.35, "vdW-DF-cx": 0.38}, "work_functions_of_the_parted_faces_in_r²SCAN+rVV10_eV": {"lower half": 4.06, "upper half": 4.18}}}, "with_copper_for_comparison": {"Cu(111) | one sheet of graphene | Cu(111)": {"specific_resistance_fOhm_m2": {"r²SCAN": 21.9, "PBEsol": 17.9, "LAK": 26.0}, "work_of_adhesion_J_m2": {"r²SCAN+rVV10": 0.52, "rev-vdW-DF2": 0.4, "vdW-DF-cx": 0.48}}}, "bonds_and_charges_in_r²SCAN+rVV10": {"lower Al | graphene": {"spacing_of_the_two_first_layers_A": 3.69, "their_ranges_of_heights_A": [0.01, 0.0], "pairs_of_the_two_materials": {"Al-C": {"shortest_A": 3.7}}, "atoms_at_the_interface": {"lower Al": {"Al": {"atoms": 3}}, "graphene": {"C": {"atoms": 8}}}}, "graphene | upper Al": {"spacing_of_the_two_first_layers_A": 3.69, "their_ranges_of_heights_A": [0.0, 0.0], "pairs_of_the_two_materials": {"C-Al": {"shortest_A": 3.75}}, "atoms_at_the_interface": {"graphene": {"C": {"atoms": 8}}, "upper Al": {"Al": {"atoms": 3}}}}, "the leads' deeper relaxed planes": {"lower Al": {"Al": {"atoms": 6}}, "upper Al": {"Al": {"atoms": 6}}}}, "structure": {"about": "The relaxed slab. Its first 6 atoms and its next 6 are perfect crystal, which the lower and the upper lead continue.", "cell_A": [[4.8985, 0.0, 0.0], [-2.4492, 4.2422, 0.0], [0.0, 0.0, 39.0]], "atoms_A": [["Al", -0.816, 1.414, 8.8], ["Al", 1.633, 0.0, 8.8], ["Al", 1.633, 2.828, 8.8], ["Al", -1.633, 2.828, 6.5], ["Al", 0.816, 1.414, 6.5], ["Al", 3.266, 0.0, 6.5], ["Al", 0.852, 4.175, 30.183], ["Al", 0.852, 1.347, 30.183], ["Al", -1.597, 2.761, 30.183], ["Al", 2.485, 1.347, 32.483], ["Al", 0.036, 2.761, 32.483], ["Al", -2.414, 4.175, 32.483], ["Al", -0.821, 1.414, 15.8], ["Al", 1.628, -0.001, 15.8], ["Al", 1.627, 2.829, 15.795], ["Al", 3.255, 2.828, 13.442], ["Al", 0.805, 1.414, 13.442], ["Al", 3.254, 0.0, 13.442], ["Al", 4.893, 0.0, 11.122], ["Al", -0.006, 2.828, 11.122], ["Al", 2.443, 1.414, 11.122], ["C", -1.877, 3.386, 19.492], ["C", 0.572, 3.386, 19.491], ["C", 1.797, 1.265, 19.491], ["C", -0.652, 1.265, 19.49], ["C", 3.022, 1.972, 19.492], ["C", 0.572, 1.972, 19.492], ["C", -0.652, 4.093, 19.489], ["C", 1.797, 4.093, 19.492], ["Al", 0.847, 4.173, 23.186], ["Al", 0.847, 1.349, 23.184], ["Al", 3.295, 2.761, 23.184], ["Al", 2.473, 1.347, 25.541], ["Al", 0.024, 2.761, 25.541], ["Al", 2.473, 4.175, 25.541], ["Al", 1.663, 2.761, 27.861], ["Al", -0.787, 4.175, 27.861], ["Al", 4.112, 1.347, 27.861]]}, "run_times": ["r²SCAN+rVV10 relaxation of a bulk crystal, in our DFT code (1 atoms): 5 s on 16 vCPUs (AMD EPYC).", "r²SCAN+rVV10 relaxation of a bulk crystal, in our DFT code (4 atoms): 7 s on 8 vCPUs (AMD EPYC).", "r²SCAN+rVV10 relaxation of the bulk crystals on their common plane lattice, in our DFT code (1 atoms): 31 s on 16 vCPUs (Intel Xeon).", "search for the stack's forms with the learned potentials PET-MAD-XS and PET-MAD, 2 runs (38 atoms): 420 to 498 s each on 16 vCPUs (Intel Xeon).", "r²SCAN+rVV10 relaxation of the stack, in our DFT code, 6 runs (37 to 38 atoms): 175 to 259 s each on 16 vCPUs (AMD EPYC 9755, Intel Xeon 6975P-C).", "r²SCAN+rVV10 single point of a strained bulk crystal, in our DFT code (1 atoms): 22 s on 16 vCPUs (Intel Xeon).", "r²SCAN+rVV10 single point, in our DFT code, 3 runs (15 to 38 atoms): 23 to 143 s each on 16 vCPUs (AMD EPYC, Intel Xeon 6975P-C).", "r²SCAN+rVV10 relaxation of one of the parted halves, in our DFT code, 2 runs (15 to 23 atoms): 16 to 63 s each on 16 vCPUs (AMD EPYC 9755, Intel Xeon 6975P-C).", "rev-vdW-DF2 relaxation of a bulk crystal, in our DFT code (1 atoms): 15 s on 16 vCPUs (Intel Xeon).", "rev-vdW-DF2 single point, in our DFT code, 3 runs (15 to 38 atoms): 41 to 90 s each on 16 vCPUs (Intel Xeon).", "vdW-DF-cx relaxation of a bulk crystal, in our DFT code (1 atoms): 11 s on 16 vCPUs (Intel Xeon).", "vdW-DF-cx single point, in our DFT code, 3 runs (15 to 38 atoms): 40 to 80 s each on 16 vCPUs (AMD EPYC 9755, Intel Xeon 6975P-C).", "r²SCAN transmission in our DFT code, 2 runs (68 atoms): 298 to 2,637 s each on 16 vCPUs (AMD EPYC 9755, Intel Xeon).", "PBEsol transmission in our DFT code, 2 runs (68 atoms): 401 to 1,665 s each on 16 vCPUs (Intel Xeon).", "LAK transmission in our DFT code, 2 runs (68 atoms): 449 to 4,369 s each on 16 vCPUs (Intel Xeon)."]}